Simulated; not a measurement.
{"material": "amorphous In₄₇Zn₃₀Zr₂₃ oxide", "nominal_atomic_percent": {"In": 19.07, "O": 59.43, "Zn": 12.17, "Zr": 9.33}, "how_its_cells_were_made": "The learned potential PET-MAD-S 1.6 cooled 6 melts of about 98 atoms (starting temperature 3400 to 4100 K) at 78 to 250 K/ps, with its pressure corrected to DFT's, to 45% of their starting temperature, and then to 300 K in a few ps. VASP, in r²SCAN+rVV10 without spin, then relaxed each glass's atoms and volume at 0 K. Springs kept the hot anions from pairing. So fast a quench leaves more disorder than a real glass has, and the composition may really crystallise or unmix.", "cell": "Number 5 of 6. One cell's values scatter about the glass's.", "atoms_in_the_cell": {"In": 18, "O": 57, "Zn": 12, "Zr": 9}, "structure": {"method": "A learned potential's quench, last relaxed in r²SCAN+rVV10 by our DFT code.", "cubic_cell_side_angstrom": 10.759, "positions_angstrom": {"In": [[3.8, 4.54, 2.12], [6.01, 4.44, 6.74], [9.88, 1.71, 8.91], [8.52, 7.14, 7.36], [9.84, 4.27, 6.87], [7.28, 9.37, 1.8], [3.96, 9.1, 10.13], [0.66, 4.15, 4.1], [10.38, 9.09, 2.58], [2.24, 2.52, 7.09], [1.61, 8.41, 4.77], [4.33, 10.61, 5.51], [4.8, 1.41, 8.59], [9.27, 5.79, 1.28], [4.67, 7.44, 7.25], [1.82, 10.21, 8.09], [1.61, 6.59, 1.34], [2.23, 0.86, 3.23]], "O": [[8.18, 10.07, 0.05], [4.47, 3.33, 7.61], [8.84, 0.13, 5.48], [8.18, 7.66, 9.48], [2.47, 6.91, 6.0], [7.73, 5.17, 10.71], [5.23, 5.78, 8.68], [10.39, 6.31, 7.29], [8.75, 2.54, 7.27], [3.14, 8.48, 8.2], [2.77, 0.07, 9.85], [5.71, 8.32, 9.0], [0.76, 7.41, 3.14], [5.1, 5.22, 0.48], [9.46, 4.72, 4.79], [0.77, 9.05, 6.54], [8.0, 2.15, 10.04], [6.56, 0.71, 1.68], [1.02, 3.84, 6.15], [6.25, 0.55, 4.85], [8.95, 10.64, 2.65], [10.73, 6.66, 0.01], [2.42, 4.75, 0.51], [0.37, 9.68, 0.76], [2.37, 5.77, 8.8], [3.74, 6.53, 2.97], [7.82, 9.05, 7.21], [6.55, 0.66, 7.74], [2.3, 3.12, 9.09], [5.45, 9.02, 6.17], [2.5, 1.88, 1.44], [3.42, 9.22, 4.2], [4.8, 2.67, 10.27], [8.22, 2.93, 2.13], [10.55, 1.68, 0.31], [5.42, 10.72, 10.1], [3.91, 10.37, 1.88], [5.16, 6.03, 5.79], [2.72, 4.26, 3.87], [0.2, 4.75, 2.06], [0.79, 10.25, 3.9], [7.67, 5.44, 2.69], [9.38, 10.34, 8.75], [3.39, 0.68, 7.19], [0.42, 2.15, 3.4], [3.61, 1.56, 4.56], [8.92, 7.92, 1.57], [5.21, 2.99, 2.26], [5.81, 8.06, 0.91], [7.8, 5.16, 7.56], [6.69, 3.23, 5.15], [0.63, 1.08, 7.54], [6.26, 8.76, 3.49], [3.09, 7.98, 0.87], [10.15, 3.89, 9.05], [8.52, 7.79, 5.19], [0.66, 8.58, 9.02]], "Zn": [[5.45, 2.17, 4.03], [8.17, 3.96, 9.25], [7.49, 1.57, 6.21], [8.37, 6.39, 4.09], [6.69, 4.12, 1.38], [1.01, 4.57, 9.66], [9.97, 10.21, 6.87], [9.97, 0.85, 4.12], [8.05, 3.74, 3.85], [0.81, 3.01, 1.39], [1.41, 0.52, 0.33], [3.51, 5.76, 4.82]], "Zr": [[1.4, 7.14, 7.77], [4.77, 1.22, 1.0], [7.18, 9.94, 8.97], [9.88, 8.67, 10.27], [6.32, 6.69, 10.23], [3.86, 4.41, 9.57], [4.36, 8.4, 2.54], [8.51, 1.33, 1.04], [7.2, 9.45, 5.24]]}}, "density": {"method": "The volume that VASP's r²SCAN+rVV10 gave after the learned potential's quench.", "known_error": "It was 4% from the measured density (root mean square) in 45 oxide glasses and dense films.", "g_per_cm3": 6.11}, "thermal_conductivity": {"method": "Calculated by the harmonic theory of Allen and Feldman, in r²SCAN+rVV10 without spin, by our plane-wave PAW DFT code. That relaxed the cell's atoms again at its volume, to 0.003 eV/Å, and found its force constants by perturbation theory, at 500 eV and Γ. They were interpolated to 4×4×4 wavevectors, with the long-ranged forces of the Born charges. A mode's diffusivity sums its couplings to the others by the heat flux, and we gave that sum's delta function a Gaussian's standard deviation of 1 meV, which is four spacings of the lower half of the modes. The modes have Bose–Einstein statistics, and the structure is frozen at every temperature. Anharmonicity, the long free paths of sound waves, any electrons' heat and a film's interfaces are left out.", "known_error": "It usually reads low, and it failed its check on films. For about 55 bulk oxide glasses at room temperature, it gave a median 0.8 of the measured value, and 0.65 to 1.1 for eight in ten. About a quarter of those were measured as diffusivities, which we multiplied by our own heat capacities. For 19 oxide and nitride films the median was 0.8 too, but that range was 0.5 to 1.6, and it predicted the changes between one laboratory's films no better than assuming none. In–Zn and In–Ga–Zn oxides read 0.45 to 0.75, and no oxide of Hf or Zr could be checked. Other temperatures are nearly unchecked, and the cold values can be much lower still, as Si₃N₄'s was at 100 K.", "at_300_k_w_per_m_k": 0.837, "along_x_y_and_z_at_300_k_w_per_m_k": [0.819, 0.857, 0.836], "by_temperature_w_per_m_k": {"100 K": 0.458, "150 K": 0.61, "200 K": 0.716, "250 K": 0.788, "300 K": 0.837, "400 K": 0.897, "500 K": 0.929, "600 K": 0.948}}, "dielectric_response": {"method": "Perturbation theory in r²SCAN+rVV10 by our DFT code, on a shifted 2×2×2 mesh, with the ions' part from the harmonic modes at Γ. One soft mode can dominate that part in a cell.", "known_error": "These weren't themselves checked against measurements. In 356 oxide cells both constants were a median 2% above those of a method in VASP, whose static constant erred by about 25% against measured oxides. That one was 1.6 to 1.8 times too high for five of nine films with much La or Zr, and only 0.4 to 0.6 of the four highest measured constants, those of Nb₂O₅, SrTa₂O₆, LaLuO₃ and a bismuth borate.", "electronic_dielectric_constant": 4.41, "static_dielectric_constant": 20.7, "mean_born_charges_e": {"In": 3.22, "O": -2.27, "Zn": 2.16, "Zr": 5.08}}, "notes_on_the_results": {"remarks": ["2 of the 6 melts showed Bragg peaks at first, and ended amorphous only when cooled again, faster."]}, "run_times": ["r²SCAN+rVV10 relaxation, perturbation theory with a field and Allen–Feldman sums in our DFT code (96 atoms): 542 s on 16 vCPUs (AMD EPYC)."]}